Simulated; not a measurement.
{"formula": "CsRb2LaF6", "space_group": "C2/m", "property": "orbital make-up of the electronic states", "method": {"name": "r²SCAN, with Löwdin's projections of the states", "program": "our DFT code", "known_error": "In our tests on 61 crystals, our DFT code and VASP agreed within 0.05 eV on a centre and 1 point on a share nine times in ten, but another choice of orbitals often changes a share by 10 to 60% of itself, and typically moves a centre by 0.1 eV, or by 0.3 for an early metal's d and 0.7 for a metal's p."}, "notes": ["Our DFT code projects the states on free atoms' orbitals, made orthogonal by Löwdin's method, and our own script averages over energy, so counts and shares are approximate.", "A shell's centre is the mean energy of the middle 80% of its filled states, over all its element's atoms, and its marks are the means around their 10% and 90% points. Its count includes its share of the bonds, so a formally empty shell has one too.", "What a shell has below the lowest energy that is counted, as in the 2s bands of N, O and F, is left out, so its count can be short.", "Energies are from the valence-band top, and states are counted down to −12 eV, or −17 for Cs 5p and Rb 4p. A shell may have gaps between its marks, so its centre is a mean and needn't be a level. Weight in a distant band can pull a mark far out, and the centre too.", "The shares of the highest filled and the lowest empty state are means over any states that are degenerate with them. Those within 0.3 eV can differ, since a flatter band nearby can outweigh that state.", "The empty d shell of Cs isn't projected on, so the other atoms' shares take in part of that weight.", "The d shell of La is wide enough to take in part of the neighbours' states, so its weight in the filled states can be too high.", "The f shell of La is empty in the free atom, so its count is mixed in from other states, and its weight in the filled states depends much on the projection.", "These states are calculated without spin–orbit coupling, which would split Cs 5p and Rb 4p.", "The remaining notes are on the crystal's structure and ground state.", "The gap of a halide in r²SCAN is typically 25 to 35% too narrow, by our tests."], "caution": "Some of these results are doubtful; see the notes after them.", "values": {"filled_shells": {"Cs 5p": {"electrons_per_atom": 5.9, "centre_eV": -4.6, "lower_mark_eV": -4.7, "upper_mark_eV": -3.6}, "Rb 4p": {"electrons_per_atom": 6.0, "centre_eV": -7.35, "lower_mark_eV": -7.4, "upper_mark_eV": -7.3}, "La 5d": {"electrons_per_atom": 1.0, "centre_eV": -1.28, "lower_mark_eV": -1.9, "upper_mark_eV": -1.0}, "La 4f": {"electrons_per_atom": 0.2, "centre_eV": -0.56, "lower_mark_eV": -0.9, "upper_mark_eV": -0.1}, "F 2p": {"electrons_per_atom": 5.7, "centre_eV": -0.75, "lower_mark_eV": -1.4, "upper_mark_eV": -0.2}}, "shares_within_0.3_eV_of_the_valence_band_top_percent": {"F 2p": 92, "La 4f": 1, "the rest": 7}, "shares_within_0.3_eV_of_the_conduction_band_bottom_percent": {"La 5d": 2, "F 2p": 1, "the rest": 97}, "shares_of_the_highest_filled_state_percent": {"F 2p": 90, "La 4f": 1, "the rest": 9}, "shares_of_the_lowest_empty_state_percent": {"La 5d": 2, "the rest": 98}}, "structure": {"cell": {"a": 11.945, "b": 6.987, "c": 6.997, "beta": 123.86}, "sites": [["Cs", "2a", 0, 0, 0], ["Rb", "4i", 0.2476, 0, 0.7128], ["La", "2d", 0, 0.5, 0.5], ["F", "4i", 0.2928, 0, 0.1455], ["F", "8j", 0.0853, 0.2705, 0.3717]], "relaxed_in": "r²SCAN", "starting_structure": "a calculated one from the Alexandria database"}, "ground_state": {"method": "r²SCAN", "program": "our DFT code", "energy_above_hull_meV_per_atom": 61, "magnetic_order": "none"}, "notes_on_the_results": {"notes": ["The highest energy at which Cs 5p holds most of the states is −4.54 eV, and the next band begins 2.85 eV above that. The highest energy at which Rb 4p holds most of the states is −7.24 eV, and the next band begins 2.55 eV above that.", "The rest of the states lies in shells that aren't named, such as most elements' outer s, or in no orbital, as between the atoms. At the conduction-band bottom it is so large that the named shells are a poor description. Most metals' empty p shells aren't projected on, so their neighbours' counts and shares take in part of that weight."]}, "run_times": {"this_property": ["Our DFT code, r²SCAN single point with density of states (10 atoms, 5×5×5 k-mesh, 10×10×10 k-mesh for the density of states): 27 s on 16 vCPUs (Intel Xeon)."]}}